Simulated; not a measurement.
{"formula": "CaLaTi2O6", "space_group": "Pmn2_1", "property": "surface energy and work function", "of": {"face": "(0 0 1)", "terminations": ["2 O, with O at 0.74 Å beneath it as cut", "2 O, with O at 0.83 Å beneath it as cut"]}, "method": {"name": "r²SCAN on a slab", "program": "dft", "known_error": "In our r²SCAN tests on four faces of Fe and Ni, work functions were 0.25 to 1.0 eV too low, and Fe's mean surface energy matched measurement; other magnets' are untested."}, "notes": ["The slab was started in the crystal's magnetic order, and no other was tried at the face.", "The surface stress is rough: in our test on one face of a metal, it went from 0.8 to 1.9 N/m with the mesh and the thickness.", "The moments are sizes, for each element's outermost atoms, however deep those lie. Each is within a sphere whose radius is about 0.4 of its atom's shortest bond, so a change in that bond at the face changes the value by that alone.", "The slab's two sides differ, so its energy and stress are their means, and any pair of numbers is in the order of the terminations.", "The slab's atoms weren't shaken in DFT, so any distortion that orders the orbitals at the face may have been missed. In our tests with a U on six faces whose ions have a choice of orbitals, shaking lowered two surface energies, by 12 and 23%.", "The slab is bare and stoichiometric. A learned potential (PET-OMat) chose its cut and starting positions, from which r²SCAN relaxed it, with its middle held. A reconstruction may have been missed, and no other thickness was tried.", "The remaining notes are on the crystal's structure and ground state.", "Without a U, r²SCAN can turn an insulating oxide or halide with moments into a metal.", "r²SCAN can give a metal moments that are too large, or that the real one lacks, and can choose the wrong order."], "caution": "Some of these results are doubtful; see the notes after them.", "values": {"mean_surface_energy_J_per_m2": 1.36, "work_function_eV": [2.73, 2.99], "mean_tensile_surface_stress_averaged_over_directions_N_per_m": 1.7, "outer_atoms_move_out_from_slab_middle_A": [{"O": -0.27}, {"O": -0.26}], "moment_within_spheres_of_topmost_atoms_μB": [{"Ti": 0.26}, {"Ti": 0.28}], "their_moment_within_spheres_in_the_crystal_μB": [{"Ti": 0.32}, {"Ti": 0.32}]}, "structure": {"cell": {"a": 7.771, "b": 5.527, "c": 5.48}, "sites": [["Ca", "2a", 0, 0.2086, 0], ["La", "2a", 0, 0.7204, 0.4873], ["Ti", "4b", 0.2491, 0.2505, 0.4921], ["O", "2a", 0, 0.2621, 0.5676], ["O", "2a", 0, 0.7675, 0.9276], ["O", "4b", 0.2108, 0.4613, 0.2026], ["O", "4b", 0.2155, 0.9664, 0.2763]], "relaxed_in": "r²SCAN", "starting_structure": "a guess, made by putting other elements into another crystal's structure, and relaxing or resizing it with learned potentials", "slab": {"atoms": 40, "thickness_A": 11.0, "surface_cell": {"a": 5.53, "b": 7.77, "gamma": 90.0}}}, "ground_state": {"method": "r²SCAN", "program": "dft", "energy_above_hull_meV_per_atom": 0, "magnetic_order": "ferromagnetic", "kind_of_order_is_decided_in_this_method": false}, "notes_on_the_results": {"notes": ["Those differ slightly, which adds to the error of any difference between the runs, and can by itself fail a check.", "The cut breaks 9.3 Ti–O (1.98 to 1.99 Å), 7.0 Ca–O (2.39 to 2.62 Å) and 7.0 La–O (2.43 to 2.68 Å) bonds per nm², besides 2.3 Ca–O (3.12 Å) and 2.3 La–O (3.08 Å) contacts, for the two new faces together.", "In r²SCAN+U (U = 1.4 eV on Ti) the crystal has a gap of 0.26 eV. Here it's relaxed and cut without the U, which our slabs keep only for closed shells, or for magnets with a clear gap. The slab's d or f electrons may still have settled in other orbitals than the crystal's, which isn't checked directly.", "The remaining notes are on the crystal's structure and ground state.", "The magnetic order is undecided, since the lowest states are too close to rank with confidence."]}, "run_times": {"this_property": ["The learned potential PET-OMat, first guess at the structure, which DFT may not use (20 atoms): 11 s on 4 vCPUs (AMD EPYC).", "The learned potential PET-OMat, screening and relaxations of candidate slabs, 3 runs (at most 96 atoms): from 2.0 min (1 face) to 5.3 min (12 faces) on 16 vCPUs (AMD EPYC), summing to 9.5 min.", "r²SCAN relaxation in a fixed cell, 3 runs (40 atoms, 35 k-points, spin-polarised, cell with vacuum): from 1.9 min to 2.9 min (both of those: 7 steps) on 16 vCPUs, summing to 7.1 min.", "r²SCAN single point, 6 runs (spin-polarised): from 46 s (20 atoms, 840 k-points) to 3.7 min (40 atoms, 70 k-points, cell with vacuum) on 16 vCPUs, summing to 12 min.", "r²SCAN relaxation in a fixed cell (40 atoms, 49 k-points, spin-polarised, cell with vacuum, 7 steps): 14 min on 16 vCPUs (AMD EPYC).", "r²SCAN single point (40 atoms, 100 k-points, spin-polarised, cell with vacuum): 40 min on 16 vCPUs (Intel Xeon).", "Together these used 22 vCPU-hours.", "These runs were for 4 cuts of its faces together."]}}